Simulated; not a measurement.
{"formula": "Ca2Cu3O5", "space_group": "Cmmm", "property": "surface energy and band edges", "of": {"face": "(0 1 0)", "terminations": ["CuO, with CaO at 1.91 Å, CuO at 3.81 Å and CuO at 5.73 Å beneath it as cut", "CaO, with CuO at 1.90 Å and CuO at 3.81 Å beneath it as cut"]}, "method": {"name": "r²SCAN on a slab, with HSE06 for the band edges that are marked so", "program": "dft"}, "notes": ["The cut breaks 16.2 Ca–O (2.49 Å) and 8.1 Cu–O (1.91 Å) bonds per nm², for the two new faces together.", "The slab's two sides differ, so its energy and stress are their means, and any pair of numbers is in the order of the terminations.", "The slab is bare and stoichiometric. A learned potential (PET-OMat) chose its cut and starting positions, from which r²SCAN relaxed it, with its middle held.", "The remaining notes are on the crystal's structure and ground state.", "r²SCAN can choose the wrong magnetic order, or give one to a crystal that really has none."], "caution": "Some of these results are doubtful; see the notes after them.", "structure": {"cell": {"a": 3.857, "b": 19.076, "c": 3.192}, "sites": [["Ca", "4i", 0, 0.1005, 0], ["Cu", "2c", 0.5, 0, 0.5], ["Cu", "4j", 0, 0.3004, 0.5], ["O", "2d", 0, 0, 0.5], ["O", "4j", 0, 0.2, 0.5], ["O", "4j", 0, 0.3999, 0.5]], "relaxed_in": "r²SCAN", "starting_structure": "a calculated one, made by putting other elements into a structure from the Materials Project or the Crystallography Open Database and relaxing it with the learned potential PET-OMat", "slab": {"atoms": 60, "thickness_A": 28.6, "surface_cell": {"a": 5.01, "b": 5.01, "gamma": 100.8}}}, "values": {"mean_surface_energy_J_per_m2": null, "ionisation_energy_eV": null, "electron_affinity_eV": null}, "ground_state": {"method": "r²SCAN", "program": "dft", "energy_above_hull_meV_per_atom": 28, "magnetic_order": "antiferromagnetic"}, "notes_on_the_results": {"notes": ["The slab, or the cell that it's set against, may not have kept the crystal's state of spins and orbitals, since the slab has under a quarter of that cell's gap. So its figures are unreliable, and none is given as a value.", "The remaining notes are on the crystal's structure and ground state.", "Learned potentials relaxed some other structures of this formula and put them higher, and DFT didn't calculate them, so one may still be lower.", "Without a U, the gap in r²SCAN of a compound with moments on an open d shell can be several times too narrow."], "on_the_method": {"known_error": "None applies, since it gives no value."}}, "run_times": {"this_property": ["The learned potential PET-OMat, first guess at the structure, which DFT may not use (20 atoms): 6 s on 4 vCPUs (AMD EPYC).", "The learned potential PET-OMat, screening and relaxations of candidate slabs, 6 runs: from 11 s (at most 96 atoms) to 4.2 min (at most 96 atoms, 10 faces) on 16 vCPUs (AMD EPYC), summing to 11 min.", "r²SCAN relaxation in a fixed cell, 7 runs (spin-polarised, cell with vacuum): from 1.8 min (40 atoms, 25 k-points, 5 steps) to 9.2 min (180 atoms, 8 k-points, 5 steps) on 16 vCPUs (AMD EPYC), summing to 34 min.", "r²SCAN single point, 14 runs (spin-polarised): from 19 s (20 atoms, 144 k-points) to 8.6 min (120 atoms, 35 k-points, cell with vacuum) on 16 vCPUs (AMD EPYC), summing to 44 min.", "HSE06 single point with band energies (20 atoms, 32 k-points, bands at 2 k-points, spin-polarised): 63 s on 16 vCPUs (AMD EPYC).", "r²SCAN single point with band energies (20 atoms, 32 k-points, bands at 1 k-point, spin-polarised): 22 s on 4 vCPUs (AMD EPYC).", "r²SCAN single point with band energies, 3 runs (spin-polarised): from 12 s (20 atoms, 75 k-points, bands at 1 k-point) to 9.6 min (180 atoms, 10 k-points, bands at 9 k-points, cell with vacuum) on 16 vCPUs (AMD EPYC), summing to 14 min.", "HSE06 single point, unfinished (80 atoms, 6 k-points, spin-polarised, cell with vacuum): 5.0 h on 32 vCPUs (AMD EPYC).", "HSE06 single point, with its SCF unconverged (40 atoms, 16 k-points, spin-polarised, cell with vacuum): 8.3 min on 16 vCPUs (AMD EPYC).", "HSE06 single point (40 atoms, 16 k-points, spin-polarised, cell with vacuum): 2.1 h on 16 vCPUs (AMD EPYC).", "Together these used 224 vCPU-hours.", "These runs were for 3 cuts of its faces together."]}}